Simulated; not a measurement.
{"formula": "Sc4Rh2Ir", "space_group": "R-3m", "property": "Mössbauer parameters", "of": {"nucleus": "193Ir"}, "method": {"name": "r²SCAN", "program": "dft", "known_error": "These runs use's own PAW data, which differ from the ground state's."}, "notes": ["Spin–orbit coupling is left out, which can move the gradients at and beside Ir. In our tests it moved some heavy elements' by next to nothing, and Bi's in Bi₂Se₃ by over half."], "values": {"sites": {"Ir": {"isomer_shift_mm_per_s": 1.48, "quadrupole_splitting_mm_per_s": -0.23, "Vzz_1e21_V_per_m2": -1.47, "asymmetry": 0, "Vzz_axis": "along c (towards a neighbouring Sc)"}}}, "structure": {"cell": {"a": 4.515, "c": 22.156}, "sites": [["Sc", "6c", 0, 0, 0.126], ["Sc", "6c", 0, 0, 0.3771], ["Rh", "6c", 0, 0, 0.2516], ["Ir", "3a", 0, 0, 0]], "relaxed_in": "r²SCAN", "starting_structure": "a calculated one from the Alexandria database"}, "ground_state": {"method": "r²SCAN", "program": "dft", "energy_above_hull_meV_per_atom": 78, "magnetic_order": "none"}, "notes_on_the_results": {"notes": ["The parameters are for atoms at rest. Velocities are for the γ ray of 73 keV. The splitting has the sign of eQVzz, for the ground level's tabulated quadrupole moment Q of +751 mb (Stone, IAEA, INDC(NDS)-0833, 2021).", "By Löwdin's projections in the DFT code, Ir's d orbitals hold 8.20 electrons, and dxy + dx²−y² − (dxz + dyz)/2 − dz² is +0.01, with z along the axis of Vzz. These counts move charge from anions to cations, so they compare only between sites with like neighbours, and to about 0.03 electron. A positive imbalance makes Vzz more positive, but uneven p orbitals, which aren't counted, often outweigh it.", "The isomer shift is against Ir metal, from the density at the nucleus by a straight line that is fitted to the measured shifts of 7 sites. So few sites make the known error itself unsure, and five of them are complex ions, which we calculated in salts of our own choice."]}, "run_times": {"this_property": ["r²SCAN single point with electric field gradients (7 atoms, 2,916 k-points): 41 s on 4 vCPUs (Intel Xeon).", "r²SCAN single point with electric field gradients on a coarser k-mesh as a check (7 atoms, 1,372 k-points): 51 s on 4 vCPUs (Intel Xeon).", "r²SCAN single point (7 atoms, 864 k-points): 16 s on 4 vCPUs (AMD EPYC).", "Together these used 7.2 vCPU-minutes."]}}